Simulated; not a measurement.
{"formula": "Sc6InAl3", "space_group": "P2_1/m", "property": "orbital make-up of the electronic states", "method": {"name": "r²SCAN, with Löwdin's projections of the states", "program": "our DFT code", "known_error": "In our tests on 61 crystals, our DFT code and VASP agreed within 0.05 eV on a centre and 1 point on a share nine times in ten, but another choice of orbitals often changes a share by 10 to 60% of itself, and typically moves a centre by 0.1 eV, or by 0.3 for an early metal's d and 0.7 for a metal's p."}, "notes": ["Our DFT code projects the states on free atoms' orbitals, made orthogonal by Löwdin's method, and our own script averages over energy, so counts and shares are approximate.", "A shell's centre is the mean energy of the middle 80% of its filled states, over all its element's atoms, and its marks are the means around their 10% and 90% points. Its count includes its share of the bonds, so a formally empty shell has one too.", "Energies are from the Fermi level, and states are counted down to −17 eV. A shell may have gaps between its marks, so its centre is a mean and needn't be a level. Weight in a distant band can pull a mark far out, and the centre too.", "Densities of states are of both spins, and are converged to about 5%, except beside narrow peaks and in dips. Those at the Fermi level are averaged over about 0.1 eV, so beside a steep edge they take in its tail.", "The rest of the states lies in shells that aren't named, such as most elements' outer s, or in no orbital, as between the atoms. Most metals' empty p shells aren't projected on, so their neighbours' counts and shares take in part of that weight.", "The d shell of Sc is wide enough to take in part of the neighbours' states, so its weight in the filled states and at the Fermi level can be too high.", "These states are calculated without spin–orbit coupling, which would split In 5p."], "caution": "The crystal's structure or ground state is in some doubt; see the notes after the results.", "values": {"filled_shells": {"Sc 3d": {"electrons_per_atom": 1.9, "centre_eV": -1.37, "lower_mark_eV": -4.1, "upper_mark_eV": -0.2}, "In 5s": {"electrons_per_atom": 1.2, "centre_eV": -5.99, "lower_mark_eV": -7.5, "upper_mark_eV": -3.4}, "In 5p": {"electrons_per_atom": 2.6, "centre_eV": -2.21, "lower_mark_eV": -5.0, "upper_mark_eV": -0.7}, "Al 3p": {"electrons_per_atom": 2.5, "centre_eV": -2.22, "lower_mark_eV": -4.9, "upper_mark_eV": -0.7}}, "states_at_the_fermi_level_per_eV_per_atom": 0.71, "mean_states_per_eV_per_atom_in_ranges_from_the_fermi_level": {"−1.5 to 0 eV": 0.71, "−0.3 to 0 eV": 0.79, "0 to 0.3 eV": 0.83, "0 to 1.5 eV": 1.01}, "shares_at_the_fermi_level_percent": {"Sc 3d": 80, "Al 3p": 10, "In 5p": 3, "the rest": 8}, "states_at_the_fermi_level_per_eV_per_atom_of_its_element": {"Sc 3d": 0.95, "In 5s": 0.014, "In 5p": 0.19, "Al 3p": 0.23}}, "structure": {"cell": {"a": 8.612, "b": 4.84, "c": 10.522, "beta": 106.52}, "sites": [["Sc", "2e", 0.0472, 0.25, 0.4157], ["Sc", "2e", 0.2372, 0.25, 0.9954], ["Sc", "2e", 0.3641, 0.25, 0.3219], ["Sc", "2e", 0.405, 0.25, 0.6118], ["Sc", "2e", 0.6742, 0.25, 0.2108], ["Sc", "2e", 0.8489, 0.25, 0.8188], ["In", "2e", 0.5483, 0.25, 0.8973], ["Al", "2e", 0.1183, 0.25, 0.7083], ["Al", "2e", 0.7268, 0.25, 0.5249], ["Al", "2e", 0.9678, 0.25, 0.1199]], "relaxed_in": "r²SCAN", "starting_structure": "a calculated one from the Alexandria database"}, "ground_state": {"method": "r²SCAN", "program": "our DFT code", "energy_above_hull_meV_per_atom": 48, "magnetic_order": "antiferromagnetic", "kind_of_order_is_decided_in_this_method": false}, "notes_on_the_results": {"notes": ["Within 1.5 eV of the Fermi level the density of states, per eV and atom and averaged over about 0.1 eV, is highest (1.32) at +1.40 eV. Within 1.5 eV of the Fermi level it is lowest (0.62) at −0.85 eV.", "The remaining notes are on the crystal's structure and ground state.", "The magnetic order is undecided, since the lowest states are too close to rank with confidence. DFT often gives a metal weak moments that the real one lacks, so this one's may not be real."]}, "run_times": {"this_property": ["Our DFT code, r²SCAN single point with density of states (40 atoms, 96 k-points, 448-point k-mesh for the density of states, spin-polarised): 20 min on 16 vCPUs (AMD EPYC)."]}}